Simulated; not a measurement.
{"formula": "RbCrF6", "space_group": "R-3", "property": "band gap", "method": {"name": "HSE06, without phonons or spin–orbit coupling", "program": "dft", "known_error": "In our tests on 44 magnetic insulators of 3d metals, HSE06 missed the measured gap, mostly an edge of absorption, by 0.7 eV on average, and was usually too wide."}, "notes": ["The least direct gap is taken within one spin.", "HSE06's band edges were sought on its k-mesh, at points where the ground state's bands lie at or near their edges, and where its own levels pointed to a narrower gap. So a place that symmetry doesn't fix is usually taken from those bands, and is only rough.", "Excitations within a partly filled d shell can absorb light far below this gap.", "Coordinates of k are in the reciprocal axes of the conventional cell.", "The remaining notes are on the crystal's structure and ground state.", "r²SCAN+U can choose the wrong magnetic order, or give one to a crystal that really has none."], "caution": "The crystal's structure or ground state is in some doubt; see the notes after the results.", "structure": {"cell": {"a": 7.46, "c": 7.44}, "sites": [["Rb", "3a", 0, 0, 0], ["Cr", "3b", 0, 0, 0.5], ["F", "18f", 0.0591, 0.2165, 0.6371]], "relaxed_in": "r²SCAN+U (U = 1 eV on Cr)", "starting_structure": "a calculated one from the Materials Project"}, "values": {"band_gap_eV": 2.83, "gap_type": "indirect, but nearly direct", "valence_top_at": "near k = (0, 0, 0.31)", "conduction_bottom_at": "Γ", "least_direct_gap_eV": 2.85, "least_direct_gap_at": "Γ", "sizes_of_the_largest_moments_within_atomic_spheres_μB": {"Cr": 0.86}}, "ground_state": {"method": "r²SCAN+U", "program": "dft", "energy_above_hull_meV_per_atom": 0, "band_gap_eV": 0.84, "magnetic_order": "ferromagnetic", "kind_of_order_is_decided_in_this_method": false}, "notes_on_the_results": {"notes": ["At their nearest, the two edges' k-points lie 0.26 Å⁻¹ apart.", "Both edges belong to the majority spin.", "The remaining notes are on the crystal's structure and ground state.", "The magnetic order is undecided, since the lowest states are too close to rank with confidence."]}, "run_times": {"this_property": ["HSE06 single point with band energies (8 atoms, 81 k-points, bands at 4 k-points, spin-polarised): 25 s on 16 vCPUs (AMD EPYC)."]}}